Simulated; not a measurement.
{"formula": "BaMg2Zn2Sn2", "space_group": "R-3m", "property": "Mössbauer parameters", "of": {"nucleus": "119Sn"}, "method": {"name": "r²SCAN", "program": "dft", "known_error": "In our tests its isomer shifts missed 27 measured ones by 0.12 mm/s on average, and its splittings were typically a quarter off, and too large for tin(II)."}, "notes": ["The parameters are for atoms at rest. Velocities are for the γ ray of 23.87 keV. The splitting has the sign of eQVzz, for the excited level's tabulated quadrupole moment Q of −132 mb (Stone, IAEA, INDC(NDS)-0833, 2021).", "The isomer shift is against CaSnO₃ or SnO₂, from the density at the nucleus by a straight line that is fitted to the measured shifts of 27 sites. How well it ranks similar crystals hasn't been tested.", "Spin–orbit coupling is left out, which can move the gradients at and beside Sn. In our tests it moved some heavy elements' by next to nothing, and Bi's in Bi₂Se₃ by over half."], "values": {"sites": {"Sn": {"isomer_shift_mm_per_s": 2.02, "quadrupole_splitting_mm_per_s": 0.52, "Vzz_1e21_V_per_m2": -6.32, "asymmetry": 0, "Vzz_axis": "along c (towards a neighbouring Mg)"}}}, "structure": {"cell": {"a": 4.701, "c": 27.41}, "sites": [["Ba", "3a", 0, 0, 0], ["Mg", "6c", 0, 0, 0.1399], ["Zn", "6c", 0, 0, 0.4523], ["Sn", "6c", 0, 0, 0.2491]], "relaxed_in": "r²SCAN", "starting_structure": "a calculated one from the Alexandria database"}, "ground_state": {"method": "r²SCAN", "program": "dft", "energy_above_hull_meV_per_atom": 91, "magnetic_order": "none"}, "notes_on_the_results": {"notes": ["By Löwdin's projections, Sn's valence shell holds 1.60 s and 3.83 p electrons, of which the p orbital along the axis of Vzz holds 1.30 electrons, and the two across it 1.27 each on average. These counts move charge from anions to cations, so they compare only between sites with like neighbours, and to about 0.03 electron. In our tests an imbalance of under 0.2 electron followed the gradient poorly. In a few test crystals an s electron was worth about +3.6 mm/s of shift, and a p electron −0.4."]}, "run_times": {"this_property": ["r²SCAN single point with electric field gradients, 2 runs (7 atoms): 9 s (1,323 k-points) and 15 s (2,700 k-points) on 16 vCPUs (AMD EPYC).", "r²SCAN single point (7 atoms, 578 k-points): 22 s on 4 vCPUs (AMD EPYC).", "Together these used 7.9 vCPU-minutes."]}}